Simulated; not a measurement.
{"material": "amorphous Y₀.₇Ta₀.₃O₁.₅₄N₀.₁₇ on GaN", "family": "amorphous insulators on GaN and silicon carbide", "design": {"channel": "GaN", "host": "Y", "guest": "Ta", "share": 0.3, "nitrogen": 0.1}, "what": "one periodic stack of amorphous Y₀.₇Ta₀.₃O₁.₅₄N₀.₁₇ and GaN(0001), with two interfaces", "formula": "Ga120Ta12Y28H18N128O69", "method": "Quenched from the melt with the learned potential PET-MAD, and partly relaxed in r²SCAN with the channel's inner planes held. The barriers use this stack's line-up, HSE06 edges for the channel, and dielectric-dependent PBE0 edges for the vibrating glass. The channel is two mirrored halves, whose backs are capped with hydrogen and face each other across a gap.", "check_against_measurements": {"summary": "Barriers for holes were compared with 18 photoemission values from three groups, mostly of simple oxides on GaN. A change of insulator within one group's values was 0.63 eV off, against 1.03 eV for predicting no change, but among the metal oxides alone it was hardly better than predicting no change. Barriers for electrons failed the same check (1.6 eV off, no better than no change), and oxynitrides, the interface's own dipole and the other properties are unchecked.", "properties": {"barrier for holes": {"bar": "missed, with an error in a change of 0.63 eV, where 0.5 was allowed and predicting no change gives 1.03", "least_change_taken_as_resolved": "0.65 eV"}}, "failed": {"barrier for electrons": "an error in a change of 1.63 eV, against a bar of 0.50 and 1.60 for predicting no change"}}, "known_limit": "Against 12 measured cases on GaN and SiC, ten of this method's conduction edges were within about 0.8 eV, as often high as low. MgO's was about 3 eV too low, and that of an oxide of Al and Ti 1.5 eV too high. So a change in the barrier for electrons between insulators was no better than predicting none.", "caveats": ["By our own rule, a cell is partly crystallised if its cations' strongest Bragg peak is over half a perfect crystal's. Glassy ones have 0.15 to 0.4 of it, and some lie between.", "The hybrid's gaps of these glasses can miss those of real films by about 2 eV either way. Silica's is 9.9 eV against a measured 8.9 (Afanas'ev and Stesmans, 2000), and MgO's barriers on GaN are 2.3 eV for holes and 0.1 for electrons, against a measured 1.2 and 2.8 (Supardan and colleagues, 2019)."], "quench_ps": 13.8, "partly_crystallised": false, "strongest_bragg_peak_of_the_cations": 0.235, "barriers_ev": {"electrons": 1.1, "holes": 1.014}, "r2scan_gap_at_one_k_point_ev": 1.848, "largest_force_left_ev_angstrom": 0.034, "structure_from_learned_potential": {"lattice_angstrom": [[9.567, 5.524, 0.0], [-9.567, 5.524, 0.0], [0.0, 0.0, 47.636]], "sites_fractional": [["Ga", 0.9959, 0.4979, 0.5909], ["Ga", 0.1674, 0.8312, 0.5878], ["Ga", 0.0016, 0.9964, 0.587], ["Ga", 0.162, 0.3296, 0.5901], ["Ga", 0.3328, 0.6618, 0.5905], ["Ga", 0.3346, 0.1676, 0.5872], ["Ga", 0.5011, 0.4993, 0.5882], ["Ga", 0.6692, 0.8332, 0.5888], ["Ga", 0.4958, 0.9893, 0.5883], ["Ga", 0.6647, 0.3316, 0.5901], ["Ga", 0.8361, 0.6662, 0.5881], ["Ga", 0.826, 0.165, 0.5897], ["N", 0.1678, 0.6634, 0.5764], ["N", 0.3328, 0.9985, 0.5753], ["N", 0.1668, 0.1676, 0.5749], ["N", 0.3303, 0.4955, 0.5763], ["N", 0.4987, 0.8243, 0.5751], ["N", 0.5009, 0.333, 0.575], ["N", 0.6687, 0.6667, 0.5756], ["N", 0.8341, 0.0008, 0.5759], ["N", 0.6606, 0.1631, 0.5757], ["N", 0.8309, 0.4962, 0.5755], ["N", 0.0012, 0.8302, 0.5741], ["N", 0.9962, 0.3313, 0.5766], ["Ga", 0.167, 0.6657, 0.535], ["Ga", 0.3334, 0.9998, 0.5343], ["Ga", 0.1669, 0.1676, 0.5342], ["Ga", 0.3327, 0.4995, 0.535], ["Ga", 0.4995, 0.8316, 0.5344], ["Ga", 0.5008, 0.3335, 0.5343], ["Ga", 0.6672, 0.6669, 0.5345], ["Ga", 0.8331, 0.0004, 0.5346], ["Ga", 0.666, 0.1666, 0.5348], ["Ga", 0.8331, 0.499, 0.5348], ["Ga", 0.0001, 0.8326, 0.5338], ["Ga", 0.9995, 0.3333, 0.5353], ["N", 0.0, 0.5, 0.521], ["N", 0.1667, 0.8333, 0.521], ["N", 0.0, 0.0, 0.521], ["N", 0.1667, 0.3333, 0.521], ["N", 0.3333, 0.6667, 0.521], ["N", 0.3333, 0.1667, 0.521], ["N", 0.5, 0.5, 0.521], ["N", 0.6667, 0.8333, 0.521], ["N", 0.5, 0.0, 0.521], ["N", 0.6667, 0.3333, 0.521], ["N", 0.8333, 0.6667, 0.521], ["N", 0.8333, 0.1667, 0.521], ["Ga", 0.0, 0.5, 0.48], ["Ga", 0.1667, 0.8333, 0.48], ["Ga", 0.0, 0.0, 0.48], ["Ga", 0.1667, 0.3333, 0.48], ["Ga", 0.3333, 0.6667, 0.48], ["Ga", 0.3333, 0.1667, 0.48], ["Ga", 0.5, 0.5, 0.48], ["Ga", 0.6667, 0.8333, 0.48], ["Ga", 0.5, 0.0, 0.48], ["Ga", 0.6667, 0.3333, 0.48], ["Ga", 0.8333, 0.6667, 0.48], ["Ga", 0.8333, 0.1667, 0.48], ["N", 0.1667, 0.6667, 0.4665], ["N", 0.3333, 1.0, 0.4665], ["N", 0.1667, 0.1667, 0.4665], ["N", 0.3333, 0.5, 0.4665], ["N", 0.5, 0.8333, 0.4665], ["N", 0.5, 0.3333, 0.4665], ["N", 0.6667, 0.6667, 0.4665], ["N", 0.8333, 1.0, 0.4665], ["N", 0.6667, 0.1667, 0.4665], ["N", 0.8333, 0.5, 0.4665], ["N", 0.0, 0.8333, 0.4665], ["N", 1.0, 0.3333, 0.4665], ["Ga", 0.1667, 0.6667, 0.4254], ["Ga", 0.3333, 1.0, 0.4254], ["Ga", 0.1667, 0.1667, 0.4254], ["Ga", 0.3333, 0.5, 0.4254], ["Ga", 0.5, 0.8333, 0.4254], ["Ga", 0.5, 0.3333, 0.4254], ["Ga", 0.6667, 0.6667, 0.4254], ["Ga", 0.8333, 1.0, 0.4254], ["Ga", 0.6667, 0.1667, 0.4254], ["Ga", 0.8333, 0.5, 0.4254], ["Ga", 0.0, 0.8333, 0.4254], ["Ga", 1.0, 0.3333, 0.4254], ["N", 0.0, 0.5, 0.412], ["N", 0.1667, 0.8333, 0.412], ["N", 0.0, 0.0, 0.412], ["N", 0.1667, 0.3333, 0.412], ["N", 0.3333, 0.6667, 0.412], ["N", 0.3333, 0.1667, 0.412], ["N", 0.5, 0.5, 0.412], ["N", 0.6667, 0.8333, 0.412], ["N", 0.5, 0.0, 0.412], ["N", 0.6667, 0.3333, 0.412], ["N", 0.8333, 0.6667, 0.412], ["N", 0.8333, 0.1667, 0.412], ["Ga", 0.0, 0.5, 0.3709], ["Ga", 0.1667, 0.8333, 0.3709], ["Ga", 0.0, 0.0, 0.3709], ["Ga", 0.1667, 0.3333, 0.3709], ["Ga", 0.3333, 0.6667, 0.3709], ["Ga", 0.3333, 0.1667, 0.3709], ["Ga", 0.5, 0.5, 0.3709], ["Ga", 0.6667, 0.8333, 0.3709], ["Ga", 0.5, 0.0, 0.3709], ["Ga", 0.6667, 0.3333, 0.3709], ["Ga", 0.8333, 0.6667, 0.3709], ["Ga", 0.8333, 0.1667, 0.3709], ["N", 0.1667, 0.6667, 0.3575], ["N", 0.3333, 1.0, 0.3575], ["N", 0.1667, 0.1667, 0.3575], ["N", 0.3333, 0.5, 0.3575], ["N", 0.5, 0.8333, 0.3575], ["N", 0.5, 0.3333, 0.3575], ["N", 0.6667, 0.6667, 0.3575], ["N", 0.8333, 1.0, 0.3575], ["N", 0.6667, 0.1667, 0.3575], ["N", 0.8333, 0.5, 0.3575], ["N", 0.0, 0.8333, 0.3575], ["N", 1.0, 0.3333, 0.3575], ["H", 0.3333, 1.0, 0.3361], ["H", 0.1667, 0.1667, 0.3361], ["H", 0.3333, 0.5, 0.3361], ["H", 0.5, 0.8333, 0.3361], ["H", 0.6667, 0.6667, 0.3361], ["H", 0.6667, 0.1667, 0.3361], ["H", 0.8333, 0.5, 0.3361], ["H", 0.0, 0.8333, 0.3361], ["H", 1.0, 0.3333, 0.3361], ["Ga", 0.0001, 0.4998, 0.0008], ["Ga", 0.1591, 0.8279, 0.0015], ["Ga", 0.9995, 0.0012, 0.007], ["Ga", 0.1689, 0.3342, 0.9975], ["Ga", 0.3311, 0.6694, 0.9981], ["Ga", 0.3284, 0.1581, 0.9999], ["Ga", 0.4956, 0.4976, 0.9977], ["Ga", 0.6597, 0.8299, 0.9981], ["Ga", 0.4969, 0.001, 0.0002], ["Ga", 0.6655, 0.3374, 0.998], ["Ga", 0.8291, 0.6682, 0.0024], ["Ga", 0.837, 0.1723, 0.9974], ["N", 0.1664, 0.6654, 0.014], ["N", 0.3281, 0.9943, 0.0144], ["N", 0.1664, 0.1673, 0.0142], ["N", 0.3335, 0.5037, 0.0122], ["N", 0.4985, 0.8342, 0.0127], ["N", 0.4949, 0.3306, 0.0123], ["N", 0.6601, 0.6652, 0.0135], ["N", 0.829, 0.9995, 0.0113], ["N", 0.6686, 0.169, 0.0123], ["N", 0.8325, 0.5019, 0.0134], ["N", 0.9956, 0.8334, 0.0153], ["N", 0.0011, 0.3323, 0.0132], ["Ga", 0.1675, 0.6661, 0.0546], ["Ga", 0.3331, 0.9996, 0.0548], ["Ga", 0.1688, 0.1691, 0.0551], ["Ga", 0.3338, 0.501, 0.0534], ["Ga", 0.4992, 0.8329, 0.0539], ["Ga", 0.4999, 0.3336, 0.0536], ["Ga", 0.6646, 0.6661, 0.0543], ["Ga", 0.8305, 0.0, 0.0544], ["Ga", 0.6673, 0.1675, 0.0535], ["Ga", 0.833, 0.4993, 0.0544], ["Ga", 0.9999, 0.8322, 0.0561], ["Ga", 0.0005, 0.3328, 0.0539], ["N", 0.0, 0.5, 0.068], ["N", 0.1667, 0.8333, 0.068], ["N", 0.0, 0.0, 0.068], ["N", 0.1667, 0.3333, 0.068], ["N", 0.3333, 0.6667, 0.068], ["N", 0.3333, 0.1667, 0.068], ["N", 0.5, 0.5, 0.068], ["N", 0.6667, 0.8333, 0.068], ["N", 0.5, 0.0, 0.068], ["N", 0.6667, 0.3333, 0.068], ["N", 0.8333, 0.6667, 0.068], ["N", 0.8333, 0.1667, 0.068], ["Ga", 0.0, 0.5, 0.109], ["Ga", 0.1667, 0.8333, 0.109], ["Ga", 0.0, 0.0, 0.109], ["Ga", 0.1667, 0.3333, 0.109], ["Ga", 0.3333, 0.6667, 0.109], ["Ga", 0.3333, 0.1667, 0.109], ["Ga", 0.5, 0.5, 0.109], ["Ga", 0.6667, 0.8333, 0.109], ["Ga", 0.5, 0.0, 0.109], ["Ga", 0.6667, 0.3333, 0.109], ["Ga", 0.8333, 0.6667, 0.109], ["Ga", 0.8333, 0.1667, 0.109], ["N", 0.1667, 0.6667, 0.1225], ["N", 0.3333, 1.0, 0.1225], ["N", 0.1667, 0.1667, 0.1225], ["N", 0.3333, 0.5, 0.1225], ["N", 0.5, 0.8333, 0.1225], ["N", 0.5, 0.3333, 0.1225], ["N", 0.6667, 0.6667, 0.1225], ["N", 0.8333, 1.0, 0.1225], ["N", 0.6667, 0.1667, 0.1225], ["N", 0.8333, 0.5, 0.1225], ["N", 0.0, 0.8333, 0.1225], ["N", 1.0, 0.3333, 0.1225], ["Ga", 0.1667, 0.6667, 0.1636], ["Ga", 0.3333, 1.0, 0.1636], ["Ga", 0.1667, 0.1667, 0.1636], ["Ga", 0.3333, 0.5, 0.1636], ["Ga", 0.5, 0.8333, 0.1636], ["Ga", 0.5, 0.3333, 0.1636], ["Ga", 0.6667, 0.6667, 0.1636], ["Ga", 0.8333, 1.0, 0.1636], ["Ga", 0.6667, 0.1667, 0.1636], ["Ga", 0.8333, 0.5, 0.1636], ["Ga", 0.0, 0.8333, 0.1636], ["Ga", 1.0, 0.3333, 0.1636], ["N", 0.0, 0.5, 0.177], ["N", 0.1667, 0.8333, 0.177], ["N", 0.0, 0.0, 0.177], ["N", 0.1667, 0.3333, 0.177], ["N", 0.3333, 0.6667, 0.177], ["N", 0.3333, 0.1667, 0.177], ["N", 0.5, 0.5, 0.177], ["N", 0.6667, 0.8333, 0.177], ["N", 0.5, 0.0, 0.177], ["N", 0.6667, 0.3333, 0.177], ["N", 0.8333, 0.6667, 0.177], ["N", 0.8333, 0.1667, 0.177], ["Ga", 0.0, 0.5, 0.2181], ["Ga", 0.1667, 0.8333, 0.2181], ["Ga", 0.0, 0.0, 0.2181], ["Ga", 0.1667, 0.3333, 0.2181], ["Ga", 0.3333, 0.6667, 0.2181], ["Ga", 0.3333, 0.1667, 0.2181], ["Ga", 0.5, 0.5, 0.2181], ["Ga", 0.6667, 0.8333, 0.2181], ["Ga", 0.5, 0.0, 0.2181], ["Ga", 0.6667, 0.3333, 0.2181], ["Ga", 0.8333, 0.6667, 0.2181], ["Ga", 0.8333, 0.1667, 0.2181], ["N", 0.1667, 0.6667, 0.2315], ["N", 0.3333, 1.0, 0.2315], ["N", 0.1667, 0.1667, 0.2315], ["N", 0.3333, 0.5, 0.2315], ["N", 0.5, 0.8333, 0.2315], ["N", 0.5, 0.3333, 0.2315], ["N", 0.6667, 0.6667, 0.2315], ["N", 0.8333, 1.0, 0.2315], ["N", 0.6667, 0.1667, 0.2315], ["N", 0.8333, 0.5, 0.2315], ["N", 0.0, 0.8333, 0.2315], ["N", 1.0, 0.3333, 0.2315], ["H", 0.3333, 1.0, 0.2529], ["H", 0.1667, 0.1667, 0.2529], ["H", 0.3333, 0.5, 0.2529], ["H", 0.5, 0.8333, 0.2529], ["H", 0.6667, 0.6667, 0.2529], ["H", 0.6667, 0.1667, 0.2529], ["H", 0.8333, 0.5, 0.2529], ["H", 0.0, 0.8333, 0.2529], ["H", 1.0, 0.3333, 0.2529], ["Y", 0.4868, 0.0685, 0.877], ["Y", 0.1203, 0.6468, 0.7536], ["O", 0.6735, 0.3456, 0.9598], ["Y", 0.9419, 0.1065, 0.6499], ["N", 0.0265, 0.9924, 0.6258], ["O", 0.0172, 0.0078, 0.7368], ["O", 0.457, 0.6522, 0.8456], ["O", 0.3261, 0.1006, 0.904], ["Y", 0.3454, 0.3522, 0.6544], ["Y", 0.5483, 0.6493, 0.8057], ["O", 0.3158, 0.71, 0.7264], ["O", 0.9731, 0.2604, 0.6838], ["O", 0.3212, 0.1922, 0.7243], ["O", 0.5206, 0.3497, 0.6833], ["O", 0.4881, 0.0122, 0.962], ["O", 0.4924, 0.8745, 0.6777], ["Ta", 0.2091, 0.1211, 0.8747], ["O", 0.8021, 0.156, 0.6284], ["O", 0.2574, 0.3989, 0.7472], ["N", 0.5054, 0.9293, 0.8426], ["Ta", 0.6499, 0.0629, 0.8204], ["O", 0.1946, 0.2154, 0.8415], ["O", 0.9481, 0.2056, 0.7373], ["Y", 0.333, 0.2953, 0.9376], ["Y", 0.6618, 0.1746, 0.9402], ["O", 0.7189, 0.6375, 0.7341], ["O", 0.1113, 0.494, 0.7841], ["O", 0.5753, 0.7063, 0.9077], ["O", 0.6096, 0.4891, 0.7914], ["N", 0.4652, 0.8998, 0.9076], ["Y", 0.8686, 0.319, 0.8631], ["O", 0.3363, 0.4322, 0.8075], ["Y", 0.949, 0.0309, 0.8295], ["O", 0.8539, 0.6697, 0.6267], ["Y", 0.2146, 0.9999, 0.7534], ["Ta", 0.5121, 0.7615, 0.6514], ["O", 0.854, 0.5245, 0.8518], ["N", 0.0303, 0.1858, 0.7893], ["O", 0.824, 0.6924, 0.9638], ["O", 0.3973, 0.0755, 0.6767], ["O", 0.5388, 0.6475, 0.6771], ["Ta", 0.7978, 0.1043, 0.7108], ["O", 0.5296, 0.0391, 0.79], ["O", 0.4098, 0.015, 0.73], ["O", 0.9527, 0.4569, 0.902], ["O", 0.0297, 0.9801, 0.8698], ["Y", 0.6207, 0.8221, 0.8663], ["O", 0.666, 0.2294, 0.8361], ["Ta", 0.8931, 0.0276, 0.7659], ["O", 0.6685, 0.1642, 0.698], ["Y", 0.4891, 0.8907, 0.756], ["O", 0.89, 0.5766, 0.7729], ["O", 0.1606, 0.1465, 0.6722], ["O", 0.1649, 0.8394, 0.6277], ["O", 0.1173, 0.8053, 0.9643], ["Y", 0.6764, 0.4512, 0.8801], ["O", 0.3352, 0.7016, 0.9587], ["O", 0.7535, 0.7717, 0.836], ["Y", 0.1147, 0.4588, 0.6602], ["Y", 0.8984, 0.6871, 0.82], ["Y", 0.0383, 0.3649, 0.9369], ["O", 0.8485, 0.1895, 0.9578], ["O", 0.6249, 0.3344, 0.7385], ["Y", 0.3081, 0.9236, 0.8159], ["O", 0.3018, 0.1219, 0.9621], ["O", 0.2714, 0.4354, 0.6891], ["N", 0.002, 0.5266, 0.6299], ["N", 0.184, 0.3281, 0.9591], ["O", 0.6658, 0.2502, 0.8947], ["O", 0.2141, 0.2723, 0.8963], ["O", 0.4876, 0.9513, 0.6256], ["O", 0.0079, 0.5033, 0.9623], ["O", 0.1521, 0.3234, 0.6296], ["Y", 0.9585, 0.635, 0.9366], ["O", 0.2947, 0.0932, 0.7933], ["Ta", 0.1763, 0.0164, 0.6466], ["O", 0.09, 0.4377, 0.8531], ["O", 0.1265, 0.7677, 0.9078], ["Ta", 0.4808, 0.1977, 0.7091], ["Ta", 0.421, 0.727, 0.9234], ["O", 0.1347, 0.6509, 0.677], ["Y", 0.2892, 0.4486, 0.8618], ["N", 0.7192, 0.9735, 0.7408], ["Ta", 0.013, 0.6781, 0.6503], ["Y", 0.6041, 0.1291, 0.6504], ["Y", 0.4075, 0.2751, 0.8197], ["Ta", 0.7098, 0.5036, 0.7582], ["O", 0.3439, 0.6445, 0.631], ["O", 0.3324, 0.169, 0.6268], ["O", 0.4803, 0.393, 0.8596], ["Y", 0.105, 0.6349, 0.8734], ["O", 0.7549, 0.6064, 0.9121], ["O", 0.2792, 0.5923, 0.8996], ["O", 0.0965, 0.8737, 0.6763], ["O", 0.6712, 0.8362, 0.6284], ["O", 0.0913, 0.7977, 0.7289], ["Y", 0.1375, 0.2371, 0.7134], ["Ta", 0.1778, 0.3731, 0.7834], ["Y", 0.4225, 0.5918, 0.7216], ["O", 0.491, 0.6945, 0.7659], ["O", 0.806, 0.0887, 0.8512], ["Y", 0.2873, 0.9365, 0.938], ["O", 0.259, 0.8288, 0.7748], ["N", 0.5109, 0.5025, 0.9568], ["Y", 0.2893, 0.8522, 0.6949], ["O", 0.6558, 0.328, 0.6292], ["O", 0.6439, 0.8086, 0.9587], ["O", 0.3356, 0.0848, 0.8493], ["O", 0.5091, 0.4971, 0.6267], ["O", 0.7529, 0.9899, 0.7983], ["Ta", 0.6632, 0.6581, 0.9417], ["O", 0.8663, 0.6246, 0.6797], ["Y", 0.679, 0.5115, 0.653], ["O", 0.8342, 0.9826, 0.6881], ["O", 0.9292, 0.8997, 0.7887], ["O", 0.1067, 0.765, 0.8341], ["Y", 0.921, 0.8089, 0.7081]]}, "structure_after_r2scan": {"lattice_angstrom": [[9.567, 5.524, 0.0], [-9.567, 5.524, 0.0], [0.0, 0.0, 47.636]], "sites_fractional": [["Ga", 0.9966, 0.4998, 0.5913], ["Ga", 0.1678, 0.833, 0.5878], ["Ga", 0.0012, 0.9979, 0.5874], ["Ga", 0.163, 0.3315, 0.5901], ["Ga", 0.3333, 0.6633, 0.5904], ["Ga", 0.3346, 0.1687, 0.5871], ["Ga", 0.5023, 0.501, 0.5887], ["Ga", 0.6695, 0.8345, 0.5888], ["Ga", 0.4968, 0.9905, 0.5883], ["Ga", 0.6646, 0.332, 0.5902], ["Ga", 0.8369, 0.6676, 0.5883], ["Ga", 0.8261, 0.1666, 0.5899], ["N", 0.1684, 0.6653, 0.5765], ["N", 0.3337, 0.9997, 0.5754], ["N", 0.167, 0.1688, 0.575], ["N", 0.3317, 0.4973, 0.5765], ["N", 0.499, 0.8254, 0.575], ["N", 0.5012, 0.3344, 0.5752], ["N", 0.6696, 0.6681, 0.5757], ["N", 0.8341, 0.0024, 0.5759], ["N", 0.6608, 0.164, 0.5757], ["N", 0.8311, 0.4971, 0.5758], ["N", 0.0018, 0.832, 0.5743], ["N", 0.9969, 0.333, 0.5768], ["Ga", 0.167, 0.6659, 0.5351], ["Ga", 0.3336, 1.0, 0.5343], ["Ga", 0.1668, 0.1677, 0.5343], ["Ga", 0.3329, 0.4996, 0.5351], ["Ga", 0.4996, 0.8317, 0.5344], ["Ga", 0.501, 0.3338, 0.5344], ["Ga", 0.6672, 0.6671, 0.5347], ["Ga", 0.8332, 0.0007, 0.5347], ["Ga", 0.666, 0.1668, 0.5348], ["Ga", 0.8331, 0.4992, 0.5349], ["Ga", 0.0001, 0.833, 0.5339], ["Ga", 0.9996, 0.3335, 0.5354], ["N", 0.0, 0.5, 0.521], ["N", 0.1667, 0.8333, 0.521], ["N", 0.0, 0.0, 0.521], ["N", 0.1667, 0.3333, 0.521], ["N", 0.3333, 0.6667, 0.521], ["N", 0.3333, 0.1667, 0.521], ["N", 0.5, 0.5, 0.521], ["N", 0.6667, 0.8333, 0.521], ["N", 0.5, 0.0, 0.521], ["N", 0.6667, 0.3333, 0.521], ["N", 0.8333, 0.6667, 0.521], ["N", 0.8333, 0.1667, 0.521], ["Ga", 0.0, 0.5, 0.48], ["Ga", 0.1667, 0.8333, 0.48], ["Ga", 0.0, 0.0, 0.48], ["Ga", 0.1667, 0.3333, 0.48], ["Ga", 0.3333, 0.6667, 0.48], ["Ga", 0.3333, 0.1667, 0.48], ["Ga", 0.5, 0.5, 0.48], ["Ga", 0.6667, 0.8333, 0.48], ["Ga", 0.5, 0.0, 0.48], ["Ga", 0.6667, 0.3333, 0.48], ["Ga", 0.8333, 0.6667, 0.48], ["Ga", 0.8333, 0.1667, 0.48], ["N", 0.1667, 0.6667, 0.4665], ["N", 0.3333, 1.0, 0.4665], ["N", 0.1667, 0.1667, 0.4665], ["N", 0.3333, 0.5, 0.4665], ["N", 0.5, 0.8333, 0.4665], ["N", 0.5, 0.3333, 0.4665], ["N", 0.6667, 0.6667, 0.4665], ["N", 0.8333, 1.0, 0.4665], ["N", 0.6667, 0.1667, 0.4665], ["N", 0.8333, 0.5, 0.4665], ["N", 0.0, 0.8333, 0.4665], ["N", 1.0, 0.3333, 0.4665], ["Ga", 0.1667, 0.6667, 0.4254], ["Ga", 0.3333, 1.0, 0.4254], ["Ga", 0.1667, 0.1667, 0.4254], ["Ga", 0.3333, 0.5, 0.4254], ["Ga", 0.5, 0.8333, 0.4254], ["Ga", 0.5, 0.3333, 0.4254], ["Ga", 0.6667, 0.6667, 0.4254], ["Ga", 0.8333, 1.0, 0.4254], ["Ga", 0.6667, 0.1667, 0.4254], ["Ga", 0.8333, 0.5, 0.4254], ["Ga", 0.0, 0.8333, 0.4254], ["Ga", 1.0, 0.3333, 0.4254], ["N", 0.0, 0.5, 0.412], ["N", 0.1667, 0.8333, 0.412], ["N", 0.0, 0.0, 0.412], ["N", 0.1667, 0.3333, 0.412], ["N", 0.3333, 0.6667, 0.412], ["N", 0.3333, 0.1667, 0.412], ["N", 0.5, 0.5, 0.412], ["N", 0.6667, 0.8333, 0.412], ["N", 0.5, 0.0, 0.412], ["N", 0.6667, 0.3333, 0.412], ["N", 0.8333, 0.6667, 0.412], ["N", 0.8333, 0.1667, 0.412], ["Ga", 0.0, 0.5, 0.3709], ["Ga", 0.1667, 0.8333, 0.3709], ["Ga", 0.0, 0.0, 0.3709], ["Ga", 0.1667, 0.3333, 0.3709], ["Ga", 0.3333, 0.6667, 0.3709], ["Ga", 0.3333, 0.1667, 0.3709], ["Ga", 0.5, 0.5, 0.3709], ["Ga", 0.6667, 0.8333, 0.3709], ["Ga", 0.5, 0.0, 0.3709], ["Ga", 0.6667, 0.3333, 0.3709], ["Ga", 0.8333, 0.6667, 0.3709], ["Ga", 0.8333, 0.1667, 0.3709], ["N", 0.1667, 0.6667, 0.3575], ["N", 0.3333, 1.0, 0.3575], ["N", 0.1667, 0.1667, 0.3575], ["N", 0.3333, 0.5, 0.3575], ["N", 0.5, 0.8333, 0.3575], ["N", 0.5, 0.3333, 0.3575], ["N", 0.6667, 0.6667, 0.3575], ["N", 0.8333, 1.0, 0.3575], ["N", 0.6667, 0.1667, 0.3575], ["N", 0.8333, 0.5, 0.3575], ["N", 0.0, 0.8333, 0.3575], ["N", 1.0, 0.3333, 0.3575], ["H", 0.3333, 1.0, 0.3361], ["H", 0.1667, 0.1667, 0.3361], ["H", 0.3333, 0.5, 0.3361], ["H", 0.5, 0.8333, 0.3361], ["H", 0.6667, 0.6667, 0.3361], ["H", 0.6667, 0.1667, 0.3361], ["H", 0.8333, 0.5, 0.3361], ["H", 0.0, 0.8333, 0.3361], ["H", 1.0, 0.3333, 0.3361], ["Ga", 0.0019, 0.5012, 0.001], ["Ga", 0.163, 0.8306, 0.0014], ["Ga", 0.0015, 0.0023, 0.0067], ["Ga", 0.1725, 0.3358, 0.9973], ["Ga", 0.3341, 0.6715, 0.9972], ["Ga", 0.3306, 0.1595, 0.9998], ["Ga", 0.4993, 0.4998, 0.9974], ["Ga", 0.6604, 0.8304, 0.9979], ["Ga", 0.4996, 0.0031, 0.0017], ["Ga", 0.6668, 0.3368, 0.9979], ["Ga", 0.8328, 0.6701, 0.0024], ["Ga", 0.838, 0.1723, 0.9984], ["N", 0.1694, 0.667, 0.0138], ["N", 0.3299, 0.9964, 0.0148], ["N", 0.1682, 0.1682, 0.0141], ["N", 0.3371, 0.5063, 0.0119], ["N", 0.5004, 0.8346, 0.0129], ["N", 0.4973, 0.3324, 0.0123], ["N", 0.6635, 0.6673, 0.0132], ["N", 0.8302, 0.999, 0.0115], ["N", 0.6713, 0.1711, 0.0131], ["N", 0.8339, 0.5029, 0.0133], ["N", 0.9987, 0.8349, 0.0153], ["N", 0.0037, 0.3338, 0.0132], ["Ga", 0.168, 0.6664, 0.0544], ["Ga", 0.333, 0.9999, 0.055], ["Ga", 0.169, 0.1693, 0.055], ["Ga", 0.3343, 0.5016, 0.0532], ["Ga", 0.4993, 0.8326, 0.0539], ["Ga", 0.5001, 0.3339, 0.0535], ["Ga", 0.6648, 0.6662, 0.0541], ["Ga", 0.8305, 0.9998, 0.0544], ["Ga", 0.6677, 0.1681, 0.0539], ["Ga", 0.833, 0.4993, 0.0543], ["Ga", 0.0002, 0.8325, 0.0559], ["Ga", 0.001, 0.3332, 0.0539], ["N", 0.0, 0.5, 0.068], ["N", 0.1667, 0.8333, 0.068], ["N", 0.0, 0.0, 0.068], ["N", 0.1667, 0.3333, 0.068], ["N", 0.3333, 0.6667, 0.068], ["N", 0.3333, 0.1667, 0.068], ["N", 0.5, 0.5, 0.068], ["N", 0.6667, 0.8333, 0.068], ["N", 0.5, 0.0, 0.068], ["N", 0.6667, 0.3333, 0.068], ["N", 0.8333, 0.6667, 0.068], ["N", 0.8333, 0.1667, 0.068], ["Ga", 0.0, 0.5, 0.109], ["Ga", 0.1667, 0.8333, 0.109], ["Ga", 0.0, 0.0, 0.109], ["Ga", 0.1667, 0.3333, 0.109], ["Ga", 0.3333, 0.6667, 0.109], ["Ga", 0.3333, 0.1667, 0.109], ["Ga", 0.5, 0.5, 0.109], ["Ga", 0.6667, 0.8333, 0.109], ["Ga", 0.5, 0.0, 0.109], ["Ga", 0.6667, 0.3333, 0.109], ["Ga", 0.8333, 0.6667, 0.109], ["Ga", 0.8333, 0.1667, 0.109], ["N", 0.1667, 0.6667, 0.1225], ["N", 0.3333, 1.0, 0.1225], ["N", 0.1667, 0.1667, 0.1225], ["N", 0.3333, 0.5, 0.1225], ["N", 0.5, 0.8333, 0.1225], ["N", 0.5, 0.3333, 0.1225], ["N", 0.6667, 0.6667, 0.1225], ["N", 0.8333, 1.0, 0.1225], ["N", 0.6667, 0.1667, 0.1225], ["N", 0.8333, 0.5, 0.1225], ["N", 0.0, 0.8333, 0.1225], ["N", 1.0, 0.3333, 0.1225], ["Ga", 0.1667, 0.6667, 0.1636], ["Ga", 0.3333, 1.0, 0.1636], ["Ga", 0.1667, 0.1667, 0.1636], ["Ga", 0.3333, 0.5, 0.1636], ["Ga", 0.5, 0.8333, 0.1636], ["Ga", 0.5, 0.3333, 0.1636], ["Ga", 0.6667, 0.6667, 0.1636], ["Ga", 0.8333, 1.0, 0.1636], ["Ga", 0.6667, 0.1667, 0.1636], ["Ga", 0.8333, 0.5, 0.1636], ["Ga", 0.0, 0.8333, 0.1636], ["Ga", 1.0, 0.3333, 0.1636], ["N", 0.0, 0.5, 0.177], ["N", 0.1667, 0.8333, 0.177], ["N", 0.0, 0.0, 0.177], ["N", 0.1667, 0.3333, 0.177], ["N", 0.3333, 0.6667, 0.177], ["N", 0.3333, 0.1667, 0.177], ["N", 0.5, 0.5, 0.177], ["N", 0.6667, 0.8333, 0.177], ["N", 0.5, 0.0, 0.177], ["N", 0.6667, 0.3333, 0.177], ["N", 0.8333, 0.6667, 0.177], ["N", 0.8333, 0.1667, 0.177], ["Ga", 0.0, 0.5, 0.2181], ["Ga", 0.1667, 0.8333, 0.2181], ["Ga", 0.0, 0.0, 0.2181], ["Ga", 0.1667, 0.3333, 0.2181], ["Ga", 0.3333, 0.6667, 0.2181], ["Ga", 0.3333, 0.1667, 0.2181], ["Ga", 0.5, 0.5, 0.2181], ["Ga", 0.6667, 0.8333, 0.2181], ["Ga", 0.5, 0.0, 0.2181], ["Ga", 0.6667, 0.3333, 0.2181], ["Ga", 0.8333, 0.6667, 0.2181], ["Ga", 0.8333, 0.1667, 0.2181], ["N", 0.1667, 0.6667, 0.2315], ["N", 0.3333, 1.0, 0.2315], ["N", 0.1667, 0.1667, 0.2315], ["N", 0.3333, 0.5, 0.2315], ["N", 0.5, 0.8333, 0.2315], ["N", 0.5, 0.3333, 0.2315], ["N", 0.6667, 0.6667, 0.2315], ["N", 0.8333, 1.0, 0.2315], ["N", 0.6667, 0.1667, 0.2315], ["N", 0.8333, 0.5, 0.2315], ["N", 0.0, 0.8333, 0.2315], ["N", 1.0, 0.3333, 0.2315], ["H", 0.3333, 1.0, 0.2529], ["H", 0.1667, 0.1667, 0.2529], ["H", 0.3333, 0.5, 0.2529], ["H", 0.5, 0.8333, 0.2529], ["H", 0.6667, 0.6667, 0.2529], ["H", 0.6667, 0.1667, 0.2529], ["H", 0.8333, 0.5, 0.2529], ["H", 0.0, 0.8333, 0.2529], ["H", 1.0, 0.3333, 0.2529], ["Y", 0.5199, 0.0782, 0.8765], ["Y", 0.1339, 0.6558, 0.7537], ["O", 0.673, 0.3382, 0.96], ["Y", 0.9458, 0.1197, 0.6501], ["N", 0.0223, 0.9965, 0.6264], ["O", 0.0217, 0.0213, 0.7338], ["O", 0.51, 0.6612, 0.8444], ["O", 0.36, 0.1165, 0.9039], ["Y", 0.3484, 0.3539, 0.6545], ["Y", 0.5832, 0.6714, 0.8024], ["O", 0.3242, 0.723, 0.726], ["O", 0.9814, 0.2747, 0.685], ["O", 0.3253, 0.2028, 0.7267], ["O", 0.523, 0.3613, 0.6844], ["O", 0.4923, 0.0153, 0.9641], ["O", 0.4942, 0.8936, 0.6773], ["Ta", 0.2495, 0.141, 0.8737], ["O", 0.8019, 0.1613, 0.6285], ["O", 0.2648, 0.417, 0.7474], ["N", 0.5422, 0.9338, 0.8443], ["Ta", 0.6823, 0.0636, 0.821], ["O", 0.2285, 0.2306, 0.8401], ["O", 0.9623, 0.2225, 0.7379], ["Y", 0.3445, 0.3034, 0.9377], ["Y", 0.6638, 0.1668, 0.9402], ["O", 0.7392, 0.6501, 0.7365], ["O", 0.1357, 0.5189, 0.7868], ["O", 0.6145, 0.7306, 0.9073], ["O", 0.6267, 0.4969, 0.7914], ["N", 0.4979, 0.9281, 0.9115], ["Y", 0.9062, 0.3302, 0.8623], ["O", 0.3617, 0.4506, 0.807], ["Y", 0.9922, 0.0422, 0.8274], ["O", 0.8562, 0.6728, 0.6269], ["Y", 0.2057, 0.0034, 0.7565], ["Ta", 0.5124, 0.7786, 0.6507], ["O", 0.8802, 0.5232, 0.8521], ["N", 0.0458, 0.2087, 0.7898], ["O", 0.8366, 0.7018, 0.9638], ["O", 0.3994, 0.0876, 0.6777], ["O", 0.5379, 0.6691, 0.6777], ["Ta", 0.8075, 0.1252, 0.7106], ["O", 0.5529, 0.0347, 0.7915], ["O", 0.4135, 0.0252, 0.7307], ["O", 0.9913, 0.468, 0.9019], ["O", 0.0702, 0.9997, 0.8699], ["Y", 0.6726, 0.8313, 0.8649], ["O", 0.7007, 0.2308, 0.8363], ["Ta", 0.9139, 0.052, 0.7649], ["O", 0.6729, 0.1782, 0.6986], ["Y", 0.5008, 0.9045, 0.7542], ["O", 0.9065, 0.5779, 0.7739], ["O", 0.1625, 0.152, 0.6726], ["O", 0.1642, 0.8448, 0.6276], ["O", 0.1282, 0.8125, 0.9641], ["Y", 0.7001, 0.4492, 0.8798], ["O", 0.3483, 0.7083, 0.9581], ["O", 0.8065, 0.7837, 0.8347], ["Y", 0.1262, 0.4715, 0.6603], ["Y", 0.9358, 0.6855, 0.8216], ["Y", 0.0359, 0.36, 0.9383], ["O", 0.8491, 0.185, 0.9591], ["O", 0.6322, 0.3409, 0.7389], ["Y", 0.3387, 0.9346, 0.8158], ["O", 0.3069, 0.1269, 0.962], ["O", 0.2792, 0.4429, 0.6887], ["N", 0.0046, 0.5304, 0.6303], ["N", 0.1907, 0.3321, 0.9589], ["O", 0.7009, 0.2579, 0.8947], ["O", 0.2522, 0.2925, 0.895], ["O", 0.4905, 0.9528, 0.6258], ["O", 0.0093, 0.5043, 0.9627], ["O", 0.1553, 0.3294, 0.6298], ["Y", 0.9785, 0.6448, 0.9359], ["O", 0.3199, 0.1034, 0.7938], ["Ta", 0.1732, 0.0208, 0.6468], ["O", 0.1279, 0.4522, 0.8529], ["O", 0.149, 0.7767, 0.9083], ["Ta", 0.4823, 0.2069, 0.7106], ["Ta", 0.4604, 0.7543, 0.9251], ["O", 0.1387, 0.6593, 0.6773], ["Y", 0.3283, 0.466, 0.8608], ["N", 0.7352, 0.9991, 0.742], ["Ta", 0.0157, 0.6828, 0.6503], ["Y", 0.6028, 0.1304, 0.6515], ["Y", 0.433, 0.2902, 0.8177], ["Ta", 0.7275, 0.5095, 0.7587], ["O", 0.3444, 0.6511, 0.6311], ["O", 0.3306, 0.1685, 0.6266], ["O", 0.5038, 0.3889, 0.8599], ["Y", 0.1514, 0.6478, 0.8752], ["O", 0.7682, 0.6012, 0.9126], ["O", 0.3325, 0.6281, 0.8974], ["O", 0.0987, 0.8793, 0.6767], ["O", 0.671, 0.8406, 0.6281], ["O", 0.0959, 0.8048, 0.7299], ["Y", 0.1477, 0.2495, 0.7138], ["Ta", 0.1982, 0.3954, 0.7845], ["Y", 0.4288, 0.6034, 0.7207], ["O", 0.5045, 0.7084, 0.7644], ["O", 0.8431, 0.0932, 0.8501], ["Y", 0.3017, 0.9458, 0.9379], ["O", 0.2666, 0.8392, 0.7753], ["N", 0.5233, 0.5092, 0.9565], ["Y", 0.2907, 0.8643, 0.6957], ["O", 0.6542, 0.3274, 0.6293], ["O", 0.6428, 0.8069, 0.958], ["O", 0.3701, 0.0969, 0.8487], ["O", 0.5127, 0.4993, 0.6273], ["O", 0.7786, 0.9799, 0.7986], ["Ta", 0.6782, 0.6604, 0.9409], ["O", 0.8698, 0.6294, 0.6799], ["Y", 0.6832, 0.511, 0.6531], ["O", 0.8226, 0.998, 0.6865], ["O", 0.9893, 0.9392, 0.7851], ["O", 0.1443, 0.773, 0.8364], ["Y", 0.9275, 0.813, 0.7089]]}, "definitions": "The barrier for holes is the channel's valence edge less the insulator's, and that for electrons is the insulator's conduction edge less the channel's. By our own rule, the glass's valence edge passes over one filled level for every 20 anions, which in oxides usually puts it 0.2 to 0.7 eV under the highest, and with nitrogen can put it further. Its conduction edge passes over up to as many empty levels that are spread over fewer than ten atoms.", "run_times": ["r²SCAN and HSE06 on the channel's crystal (4 atoms): 11 s on 16 vCPUs (Intel Xeon).", "melt, quench and vibrations of the glass with PET-MAD, 6 runs (98 atoms): 723 to 1,989 s each on 4 vCPUs (AMD EPYC, Intel Xeon).", "r²SCAN relaxation of the glass in the DFT code, 6 runs (98 atoms): 252 to 1,054 s each on 16 vCPUs (AMD EPYC, Intel Xeon).", "levels of the glass in the DFT code, once with HSE06 and twice with dielectric-dependent PBE0, 6 runs (98 atoms): 212 to 348 s each on 16 vCPUs (AMD EPYC, Intel Xeon).", "melt and quench of the insulator on the channel with PET-MAD, 10 runs (285 atoms): 1,386 to 3,590 s each on 16 vCPUs (AMD EPYC).", "r²SCAN relaxation of the stack in the DFT code, 10 runs (375 atoms): 391 to 868 s each on 16 vCPUs (AMD EPYC, Intel Xeon)."]}